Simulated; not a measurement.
{"formula": "Mg2Ag3Zn", "space_group": "Cmmm", "property": "Bader charges", "method": {"name": "r²SCAN, with Bader's analysis of the density", "program": "our DFT code", "known_error": "In our tests on over 100 crystals, our DFT code's and VASP's mean charges of an element differed by 0.01 e in the median, and by about 0.3 e at most, in perchlorates, where our DFT code's match a calculation with all the electrons."}, "notes": ["Sites are numbered by element in the order of the structure's list, and are given only where an element's atoms differ by 0.05 e or more.", "A Bader charge is not an oxidation state: in a salt it's usually smaller, and in an alloy it also counts how the atoms share the space.", "Our own script averages the atoms' charges, and gives any maximum of the density on a bond between two like atoms of a non-metal or metalloid to those atoms.", "Electrons between the atoms, as in an electride, count as an atom's unless the density has a maximum there."], "structure": {"cell": {"a": 4.609, "b": 13.832, "c": 6.441}, "sites": [["Mg", "2a", 0, 0, 0], ["Mg", "2d", 0, 0, 0.5], ["Mg", "4i", 0, 0.3351, 0], ["Ag", "4l", 0, 0.5, 0.2549], ["Ag", "8n", 0, 0.1732, 0.2663], ["Zn", "4j", 0, 0.34, 0.5]], "relaxed_in": "r²SCAN", "starting_structure": "a calculated one from the Alexandria database"}, "values": {"mean_charges_e": {"Mg": 1.56, "Ag": -1.09, "Zn": 0.15}, "charges_of_unlike_sites_e": {"Ag1": -1.29, "Ag2": -1.0}, "mean_basin_volumes_Å3": {"Mg": 6.2, "Ag": 25.2, "Zn": 14.6}}, "ground_state": {"method": "r²SCAN", "program": "our DFT code", "energy_above_hull_meV_per_atom": 7, "magnetic_order": "none"}, "run_times": {"this_property": ["Our DFT code, r²SCAN single point with Bader charges (12 atoms, 432 k-points): 57 s on 4 vCPUs (Intel Xeon)."]}}